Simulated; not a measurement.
{"material": "amorphous Co₅₈B₂₈W₉Ta₅", "nominal_atomic_percent": {"B": 28.0, "Co": 58.0, "Ta": 5.0, "W": 9.0}, "how_its_cells_were_made": "The learned potential PET-OMat-S 1.0 cooled 4 melts of about 100 atoms (starting temperature 3300 to 3900 K) at 91 to 110 K/ps, with its pressure corrected to DFT's, to 45% of their starting temperature, and then to 300 K in a few ps. VASP, in r²SCAN at one k-point, with collinear spin from a ferromagnetic start, then relaxed each glass's atoms and volume at 0 K. So fast a quench leaves more disorder than a real glass has, and the composition may really crystallise or unmix.", "cell": "Number 4 of 4. One cell's values scatter about the glass's.", "atoms_in_the_cell": {"B": 28, "Co": 59, "Ta": 5, "W": 9}, "structure": {"method": "A learned potential's quench, relaxed in r²SCAN by VASP.", "cubic_cell_side_angstrom": 10.061, "positions_angstrom": {"B": [[0.78, 5.26, 7.38], [7.23, 5.64, 8.72], [4.29, 4.8, 3.91], [0.12, 6.65, 8.13], [8.93, 3.79, 0.47], [1.24, 6.45, 1.96], [3.28, 8.53, 3.45], [3.0, 5.77, 5.0], [2.14, 0.48, 8.76], [3.4, 7.02, 9.77], [4.18, 0.19, 5.84], [7.11, 5.97, 5.29], [4.87, 3.67, 6.36], [5.75, 8.38, 7.88], [3.67, 4.6, 1.0], [3.73, 5.19, 9.33], [4.75, 0.92, 1.95], [5.92, 2.51, 7.08], [5.44, 6.75, 1.7], [3.4, 6.86, 6.47], [3.21, 1.63, 4.82], [1.54, 0.84, 7.19], [0.1, 6.41, 4.62], [8.43, 6.81, 4.47], [5.54, 9.85, 8.91], [8.52, 10.01, 4.44], [3.31, 1.69, 1.31], [6.46, 7.19, 9.09]], "Co": [[4.37, 6.74, 3.59], [7.01, 6.17, 3.0], [6.37, 1.68, 2.87], [7.24, 3.83, 9.52], [6.52, 0.11, 4.61], [0.17, 1.15, 8.74], [8.26, 0.29, 2.38], [0.91, 3.21, 7.54], [3.12, 7.3, 1.66], [4.95, 5.57, 5.72], [1.46, 2.13, 5.54], [7.43, 1.84, 6.05], [3.93, 0.72, 9.67], [7.23, 4.38, 6.9], [0.59, 3.21, 9.83], [5.14, 3.98, 8.3], [5.15, 1.92, 5.26], [9.04, 6.14, 6.36], [0.08, 4.69, 1.8], [5.23, 4.82, 2.25], [5.79, 0.17, 6.99], [0.67, 3.27, 3.64], [6.19, 1.69, 8.78], [1.82, 7.13, 3.83], [9.91, 8.4, 4.88], [8.18, 5.73, 0.68], [1.1, 4.78, 5.31], [9.92, 2.09, 1.83], [7.65, 3.74, 2.06], [6.65, 6.68, 7.11], [9.48, 6.88, 2.67], [1.43, 7.03, 6.18], [2.07, 6.77, 8.39], [2.02, 5.42, 0.38], [0.28, 7.11, 0.22], [9.66, 9.5, 0.14], [2.58, 5.03, 2.88], [3.29, 9.67, 1.67], [7.72, 8.38, 3.58], [7.97, 10.06, 8.37], [3.32, 3.64, 5.1], [8.45, 7.46, 8.62], [4.2, 0.23, 3.85], [0.17, 0.71, 3.88], [5.59, 5.68, 0.01], [8.54, 2.56, 8.03], [4.15, 2.69, 3.05], [4.52, 6.68, 8.1], [9.25, 4.94, 8.65], [2.09, 3.23, 1.58], [6.18, 0.21, 0.71], [1.58, 1.01, 0.58], [9.23, 3.46, 5.91], [2.12, 8.74, 9.9], [3.0, 3.17, 9.45], [2.15, 1.31, 3.05], [8.46, 2.26, 3.92], [8.87, 4.81, 4.01], [5.03, 8.19, 10.04]], "Ta": [[5.28, 2.89, 0.67], [7.75, 8.18, 0.98], [0.88, 8.99, 2.27], [6.42, 3.87, 4.35], [7.76, 8.63, 6.26]], "W": [[9.56, 0.77, 6.27], [5.02, 8.18, 5.47], [3.52, 1.87, 7.28], [8.08, 1.6, 0.31], [3.36, 8.98, 7.58], [2.05, 9.57, 5.23], [0.5, 8.85, 7.83], [5.55, 8.77, 2.58], [2.92, 4.72, 7.25]]}}, "density": {"method": "The volume that VASP's r²SCAN gave after the learned potential's quench.", "known_error": "Against 31 measured amorphous metals it was 3% high on average, and its root-mean-square error in a change was 9%.", "g_per_cm3": 10.3}}